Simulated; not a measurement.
{"formula": "Li3CeZr2S6", "space_group": "C2/m", "property": "magnetic ground state among collinear orders", "method": {"name": "r²SCAN", "program": "dft", "known_error": "On compounds of Ce, Yb and the actinides in our tests, it told rightly whether a magnet has a net moment or is an antiferromagnet in 29 of 41, and gave moments to 30 of 43 that have no magnetic order. Its competing phases and elements may have used any of our builds. Put on one zero, their energies agreed within 0.13 meV per atom in nine of ten, but about one magnetic run in fifty ended in another state."}, "notes": ["The moments are spins alone, and a site's is that within a sphere whose radius is about 0.4 of its atom's shortest bond.", "r²SCAN leaves the 4f electron of trivalent Ce at the Fermi level, which can make an insulator a metal. A partly filled 4f shell has several states in r²SCAN, and a calculation can end in one that is up to 0.1 eV per atom above the lowest.", "r²SCAN can give a metal moments that are too large, or that the real one lacks, and can choose the wrong order.", "The moment on Ce is the spin alone, without the orbital moment, which opposes the spin and is usually larger."], "caution": "Some of these results are doubtful; see the notes after them.", "values": {"magnetic_order": "antiferromagnetic", "kind_of_order_is_decided_in_this_method": false, "net_moment_μB_per_formula_unit": 0.0, "site_moments_μB": {"Ce": [0.94, -0.94], "Zr": [0.17, -0.17]}, "list_of_orders": [{"order": "the ground state's order (spins opposed in all of the Zr–Zr pairs at 6.60 Å, none of the Ce–Ce pairs at 6.53 Å and all at 6.60 Å)", "energy_meV_per_magnetic_atom": -0.8}, {"order": "parallel spins", "energy_meV_per_magnetic_atom": 0}, {"order": "spins opposed in 2/3 of the Ce–Ce pairs at 6.53 Å and none at 6.60 Å (0.1 μB on Zr)", "energy_meV_per_magnetic_atom": 0.6}]}, "structure": {"cell": {"a": 6.52, "b": 11.311, "c": 6.601, "beta": 109.31}, "sites": [["Li", "2a", 0, 0, 0], ["Li", "4g", 0, 0.3323, 0], ["Ce", "2d", 0, 0.5, 0.5], ["Zr", "4h", 0, 0.1655, 0.5], ["S", "4i", 0.2307, 0, 0.7551], ["S", "8j", 0.2391, 0.1778, 0.2498]], "relaxed_in": "r²SCAN", "starting_structure": "a calculated one from the Alexandria database"}, "ground_state": {"method": "r²SCAN", "program": "dft", "energy_above_hull_meV_per_atom": 66}, "notes_on_the_results": {"notes": ["By their coarse meshes of k-points, the list's energies can be several meV off.", "The magnetic order is undecided, since the lowest states are too close to rank with confidence. One of them has a net moment of 1.7 μB per formula unit, and the values are for another. Spins are parallel out to 6.53 Å, and opposed in all of the Ce–Ce pairs at 6.60 Å and in all at 7.59 Å. The spins form alternating (001) layers, 6.2 Å apart.", "This is the lowest state found from 16 collinear starts. The list's distances and energies, per Ce, are from rougher runs with fewer k-points, on the structure relaxed from parallel spins. With the full k-points, and relaxed only where that promised a gain, this state lies 1.1 meV per Ce below parallel spins. Relaxing this order promised next to no gain, so its structure is the one to which the parallel start relaxed. The list leaves out further states, from +1.7 up."]}}